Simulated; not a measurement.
{"formula": "Ti2Mn2RuIrSi2", "space_group": "P-4m2", "property": "electric field gradients and quadrupole couplings", "method": {"name": "r²SCAN", "program": "dft", "known_error": "These runs use the DFT code's usual PAW data, as the ground state did."}, "notes": ["The gradients are for atoms at rest. Vzz is the tensor's principal value of largest size. A coupling is the size of eQVzz/h, for the isotope's tabulated quadrupole moment Q (Stone, IAEA, INDC(NDS)-0833, 2021). A site's number counts its element's sites in the structure's order.", "Spin–orbit coupling is left out, which can move the gradients at and beside Ir. In our tests it moved some heavy elements' by next to nothing, and Bi's in Bi₂Se₃ by over half.", "The gradients are those of the magnetic state, whose order, uneven filling of the orbitals or slight distortion can give a site a gradient or an asymmetry that the structure's symmetry forbids. Where it makes a site's atoms differ, the largest is given. An NQR line leaves out the hyperfine field of that order, which would split it.", "The remaining notes are on the crystal's structure and ground state.", "r²SCAN can give a metal moments that are too large, or that the real one lacks, and can choose the wrong order."], "caution": "Some of these results are doubtful; see the notes after them.", "values": {"sites": {"Ti": {"Vzz_1e21_V_per_m2": -0.47, "asymmetry": 0.78, "isotope": "49Ti", "quadrupole_coupling_size_MHz": 2.81, "highest_NQR_line_MHz": 0.564}, "Mn1": {"Vzz_1e21_V_per_m2": 1.44, "asymmetry": 0.0, "isotope": "55Mn", "quadrupole_coupling_size_MHz": 11.5, "highest_NQR_line_MHz": 3.46}, "Mn2": {"Vzz_1e21_V_per_m2": -0.99, "asymmetry": 0.0, "isotope": "55Mn", "quadrupole_coupling_size_MHz": 7.86, "highest_NQR_line_MHz": 2.36}, "Ru": {"Vzz_1e21_V_per_m2": 0.04}, "Ir": {"Vzz_1e21_V_per_m2": -0.28, "asymmetry": 0.0, "Vzz_axis": "along c", "isotope": "191Ir", "quadrupole_coupling_size_MHz": 5.46, "highest_NQR_line_MHz": 2.73}, "Si": {"Vzz_1e21_V_per_m2": -0.55, "asymmetry": 0.9}}}, "structure": {"cell": {"a": 4.154, "c": 5.865}, "sites": [["Ti", "2g", 0, 0.5, 0.2452], ["Mn", "1a", 0, 0, 0], ["Mn", "1c", 0.5, 0.5, 0.5], ["Ru", "1b", 0.5, 0.5, 0], ["Ir", "1d", 0, 0, 0.5], ["Si", "2g", 0, 0.5, 0.7546]], "relaxed_in": "r²SCAN", "starting_structure": "a calculated one from the Open Quantum Materials Database"}, "ground_state": {"method": "r²SCAN", "program": "dft", "energy_above_hull_meV_per_atom": 103, "magnetic_order": "ferromagnetic"}, "notes_on_the_results": {"notes": ["At Ir, a coarser mesh of k-points changes the gradient by 5%.", "By Löwdin's projections in the DFT code, Ir's d orbitals hold 8.03 electrons, and dxy + dx²−y² − (dxz + dyz)/2 − dz² is +0.01, with z along the axis of Vzz. These counts move charge from anions to cations, so they compare only between sites with like neighbours, and to about 0.03 electron. A positive imbalance makes Vzz more positive, but uneven p orbitals, which aren't counted, often outweigh it.", "The gradient at Ir is less sure than the known error says.", "At Ti, Mn1, Mn2, Ru and Si, a coarser mesh of k-points may change the gradient by up to a quarter, or by 0.04 × 10²¹ V/m² where it is small.", "At Ru the asymmetry comes out as 0.00, and 101Ru's coupling and highest NQR line as 0.439 and 0.132 MHz. Only Vzz is given as a value, and it shows only that the gradient is near zero, since in a metal so small a one may be mostly the k-mesh's noise.", "Where the asymmetry is near 1, Vzz's sign and axis say little."]}, "run_times": {"this_property": ["r²SCAN single point with electric field gradients (8 atoms, 3,920 k-points, spin-polarised): 8.5 min on 4 vCPUs (Intel Xeon).", "r²SCAN single point with electric field gradients on a coarser k-mesh as a check (8 atoms, 1,792 k-points, spin-polarised): 3.9 min on 4 vCPUs (Intel Xeon).", "r²SCAN single point (8 atoms, 864 k-points, spin-polarised): 85 s on 4 vCPUs (AMD EPYC).", "Together these used 55 vCPU-minutes."]}}